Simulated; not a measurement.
{"material": "Ag(001) on LaAlO₃(10−14) (rhombohedral perovskite structure)", "family": "metal films on oxides and halides", "design": {"metal": "Ag(001)", "substrate": "LaAlO3(10-14)"}, "interface": "Ag(001) on LaAlO₃(10−14) (rhombohedral perovskite structure)", "metal_structure": "fcc", "model": "A clean film on a clean face, at 0 K. It is strained to a common cell with at least six of its atoms to a layer, and never to a smaller one or a multiple of that, even where the two lattices match, so it usually meets the face at many different sites. The work of adhesion is the work to part them, or twice the metal's surface energy if that is less. The contact angle follows from it by the Young–Dupré equation.", "method": "r²SCAN+rVV10 with PAW at 450 eV, in the DFT code. The learned potential PET-MAD searched for the face's reconstruction and the film's placing, and DFT relaxed the lowest that it found, with the ceramic's lower half held and the film's outer layers rigid. There is no dipole correction. Each material's crystal and surface energy, and an insulator's band edges, were calculated once beforehand, and aren't among this design's timed runs.", "check_against_measurements": {"summary": "The work of adhesion was compared with published wetting, mostly read at second hand (Harding 1970, Ogino 1973, Li 1992, Gladkikh 2015, and others). Nearly all is of liquid drops, whose works were divided by 0.78, the median ratio of the liquids' measured tensions to the calculated surface energies. On 46 pairs, changes were 0.73 J/m² off, against 0.84 for predicting none, but changes of substrate alone were no better than predicting none, and Fe, Co and Ni on silica came out about 1 J/m² too low. So the least change is supported only for a change of metal. A single contact angle, fitted to all pairs, does better, at 0.60. Pairs that reacted in the laboratory were left out, though some are allowed here, such as Ti on MgO. The angle was not scored, and the height and the barrier are unchecked. Three pairs that were found later, on Y₂O₃ and BaTiO₃, were missed by 0.4 to 0.6 J/m², and leave those figures nearly as they are. Only 16 of the listed crystals were compared, so the rest are unchecked, as are films of Sb, Bi and compounds.", "properties": {"work of adhesion": {"bar": "missed, with an error in a change of 0.73 J/m² where at most 0.45 was allowed, and 73% of signs right where 80% were needed", "least_change_taken_as_resolved": "0.8 J/m²"}}, "failed": {"a work of adhesion's change between two substrates": "an error in a change of 0.68 J/m², against a bar of 0.45 and 0.60 for predicting no change"}}, "warnings": ["To fit the cell, the film is strained by over 7% in one direction, far more than a thick film would hold. The work to part is that strained film's, while the metal's surface energy, which sets the contact angle and caps the work of adhesion, is the unstrained one."], "work_of_adhesion_J_per_m2": 0.83, "work_to_part_J_per_m2": 0.83, "work_to_part_before_sides_relax_J_per_m2": 0.87, "work_to_part_by_PET_MAD_J_per_m2": 0.53, "given_back_as_sides_relax_J_per_m2": {"film": 0.01, "ceramic": 0.04}, "contact_angle_degrees": 111, "metal_surface_energy_J_per_m2": 1.29, "ceramic_surface_energy_mean_of_both_faces_J_per_m2": 1.85, "first_layer_above_highest_ceramic_atom_angstrom": 2.14, "first_layer_to_nearest_ceramic_atom": {"Ag–O": {"least_angstrom": 2.25, "mean_angstrom": 2.85, "film_atoms": 10, "film_atoms_near_the_least": 4, "near_means_within_angstrom": 0.35}, "Ag–La": {"least_angstrom": 3.39, "mean_angstrom": 3.56, "film_atoms": 10, "film_atoms_near_the_least": 9, "near_means_within_angstrom": 0.35}, "Ag–Al": {"least_angstrom": 3.49, "mean_angstrom": 3.71, "film_atoms": 10, "film_atoms_near_the_least": 8, "near_means_within_angstrom": 0.35}}, "in_the_top_angstrom_of_a_cell_of_the_bare_face": "4 O and 2 La", "area_angstrom2": 81.0, "film_principal_strains": [0.0499, -0.0712], "angle_as_laid_between_film_shortest_in_plane_bond_and_face_shortest_repeat_degrees": 0.0, "k_mesh": [5, 2, 1], "electron_barrier_with_HSE06_edges_eV": 1.51, "ceramic_HSE06_gap_on_its_mesh_eV": 5.29, "barrier_range_over_the_middle_atoms_eV": 0.26, "barrier_definition": "The bulk's HSE06 conduction edge, lined up on the electrostatic potential at the slab's middle atoms, less the slab's r²SCAN+rVV10 Fermi level. The range is the span of those atoms' line-ups. That span is between single sites of a thin, relaxed slab, and isn't the mean's error. In 173 test designs the innermost atoms alone moved the mean by at most about 0.25 eV.", "bulk_HSE06_and_r2SCAN_edges_seconds_on_16_CPUs": 36, "crystals": ["LaAlO₃ is indexed in R-3c, with a = 5.353 Å, c = 13.077 Å, as DFT relaxed it. It started from the Crystallography Open Database's entry 1521190, which PET-MAD relaxed first."], "structure_relaxed_by_PET_MAD": {"cell_angstrom": [[-3.093, 4.37, 0.0], [-12.348, -8.739, 0.0], [0.0, 0.0, 29.64]], "elements": ["O", "O", "O", "O", "La", "La", "Al", "Al", "Al", "Al", "La", "La", "O", "O", "O", "O", "O", "O", "O", "O", "O", "O", "O", "O", "La", "La", "La", "La", "Al", "Al", "Al", "Al", "O", "O", "O", "O", "O", "O", "O", "O", "O", "O", "O", "O", "La", "La", "La", "La", "Al", "Al", "Al", "Al", "O", "O", "O", "O", "O", "O", "O", "O", "O", "O", "O", "O", "La", "La", "Al", "Al", "La", "La", "Al", "Al", "O", "O", "O", "O", "O", "O", "O", "O", "Ag", "Ag", "Ag", "Ag", "Ag", "Ag", "Ag", "Ag", "Ag", "Ag", "Ag", "Ag", "Ag", "Ag", "Ag", "Ag", "Ag", "Ag", "Ag", "Ag", "Ag", "Ag", "Ag", "Ag", "Ag", "Ag", "Ag", "Ag", "Ag", "Ag", "Ag", "Ag", "Ag", "Ag", "Ag", "Ag", "Ag", "Ag", "Ag", "Ag"], "positions_angstrom": [[-5.192, 0.827, 5.5], [-11.366, -3.542, 5.5], [-7.125, -2.988, 5.5], [-13.299, -7.357, 5.5], [-6.18, -1.087, 6.442], [-12.354, -5.456, 6.442], [-6.291, -4.184, 6.59], [-12.465, -8.553, 6.59], [-6.043, 2.012, 6.59], [-12.217, -2.358, 6.59], [-3.085, 1.086, 6.442], [-9.259, -3.283, 6.442], [-7.694, 1.06, 6.476], [-13.868, -3.309, 6.476], [-1.564, -1.055, 6.476], [-7.738, -5.425, 6.476], [-3.945, -1.035, 7.612], [-10.119, -5.405, 7.612], [-2.294, 3.178, 7.612], [-8.467, -1.192, 7.612], [-5.43, 1.244, 8.087], [-11.604, -3.126, 8.087], [-6.812, -3.35, 8.087], [-12.986, -7.72, 8.087], [-1.53, -1.082, 9.212], [-7.704, -5.452, 9.212], [-7.708, 1.101, 9.212], [-13.882, -3.268, 9.212], [-4.616, 0.005, 9.183], [-10.79, -4.365, 9.183], [-7.71, -2.17, 9.183], [-13.883, -6.54, 9.183], [-3.015, 1.014, 9.175], [-9.189, -3.355, 9.175], [-6.226, -0.996, 9.175], [-12.399, -5.365, 9.175], [-2.43, 3.291, 10.459], [-8.604, -1.079, 10.459], [-3.884, -1.201, 10.459], [-10.058, -5.57, 10.459], [-5.257, 1.106, 10.608], [-11.431, -3.263, 10.608], [-6.884, -3.141, 10.608], [-13.058, -7.511, 10.608], [-6.154, -1.072, 11.832], [-12.327, -5.444, 11.832], [-3.066, 1.106, 11.83], [-9.24, -3.262, 11.829], [-6.149, -4.356, 11.878], [-12.32, -8.727, 11.88], [-6.159, 2.202, 11.879], [-12.332, -2.17, 11.88], [-7.634, 1.02, 11.903], [-13.809, -3.353, 11.904], [-1.58, -0.989, 11.906], [-7.753, -5.357, 11.906], [-3.96, -1.001, 13.001], [-10.135, -5.375, 12.999], [-2.265, 3.14, 12.997], [-8.437, -1.214, 13.005], [-6.799, -3.329, 13.469], [-12.972, -7.707, 13.478], [-5.408, 1.241, 13.471], [-11.583, -3.129, 13.464], [-1.511, -1.062, 14.602], [-7.685, -5.423, 14.611], [-4.513, -0.12, 14.472], [-10.684, -4.484, 14.458], [-7.682, 1.098, 14.619], [-13.839, -3.264, 14.63], [-7.788, -2.041, 14.466], [-13.955, -6.409, 14.462], [-3.021, 1.061, 14.565], [-9.196, -3.307, 14.533], [-6.182, -1.018, 14.558], [-12.343, -5.4, 14.553], [-14.793, -5.239, 15.583], [-8.639, -0.89, 15.612], [-3.7, -1.314, 15.59], [-9.857, -5.664, 15.592], [-16.502, -6.866, 17.887], [-14.075, -5.106, 17.782], [-11.662, -3.306, 17.794], [-9.099, -1.759, 17.744], [-18.856, -8.662, 17.886], [-17.54, -4.307, 17.908], [-15.15, -2.572, 17.928], [-12.522, -0.616, 17.74], [-9.952, 0.937, 17.745], [-19.883, -6.1, 17.788], [-18.248, -6.526, 20.02], [-15.768, -4.741, 20.009], [-13.324, -2.997, 20.004], [-10.845, -1.253, 19.917], [-8.338, 0.418, 19.98], [-16.66, -8.692, 19.998], [-14.165, -6.867, 20.002], [-11.672, -5.101, 19.97], [-9.229, -3.39, 19.984], [-6.742, -1.737, 19.986], [-16.202, -6.716, 22.102], [-13.732, -4.969, 22.102], [-11.262, -3.221, 22.102], [-8.793, -1.473, 22.102], [-18.671, -8.464, 22.102], [-17.748, -4.532, 22.102], [-15.278, -2.784, 22.102], [-12.809, -1.036, 22.102], [-10.339, 0.712, 22.102], [-20.217, -6.28, 22.102], [-18.21, -6.498, 24.14], [-15.74, -4.75, 24.14], [-13.27, -3.002, 24.14], [-10.801, -1.255, 24.14], [-8.331, 0.493, 24.14], [-16.663, -8.683, 24.14], [-14.194, -6.935, 24.14], [-11.724, -5.187, 24.14], [-9.255, -3.439, 24.14], [-6.785, -1.692, 24.14]]}, "structure_relaxed_by_DFT": {"cell_angstrom": [[-3.093, 4.37, 0.0], [-12.348, -8.739, 0.0], [0.0, 0.0, 29.64]], "elements": ["O", "O", "O", "O", "La", "La", "Al", "Al", "Al", "Al", "La", "La", "O", "O", "O", "O", "O", "O", "O", "O", "O", "O", "O", "O", "La", "La", "La", "La", "Al", "Al", "Al", "Al", "O", "O", "O", "O", "O", "O", "O", "O", "O", "O", "O", "O", "La", "La", "La", "La", "Al", "Al", "Al", "Al", "O", "O", "O", "O", "O", "O", "O", "O", "O", "O", "O", "O", "La", "La", "Al", "Al", "La", "La", "Al", "Al", "O", "O", "O", "O", "O", "O", "O", "O", "Ag", "Ag", "Ag", "Ag", "Ag", "Ag", "Ag", "Ag", "Ag", "Ag", "Ag", "Ag", "Ag", "Ag", "Ag", "Ag", "Ag", "Ag", "Ag", "Ag", "Ag", "Ag", "Ag", "Ag", "Ag", "Ag", "Ag", "Ag", "Ag", "Ag", "Ag", "Ag", "Ag", "Ag", "Ag", "Ag", "Ag", "Ag", "Ag", "Ag"], "positions_angstrom": [[-5.192, 0.827, 5.5], [-11.366, -3.542, 5.5], [-7.125, -2.988, 5.5], [-13.299, -7.357, 5.5], [-6.18, -1.087, 6.442], [-12.354, -5.456, 6.442], [-6.291, -4.184, 6.59], [-12.465, -8.553, 6.59], [-6.043, 2.012, 6.59], [-12.217, -2.358, 6.59], [-3.085, 1.086, 6.442], [-9.259, -3.283, 6.442], [-7.694, 1.06, 6.476], [-13.868, -3.309, 6.476], [-1.564, -1.055, 6.476], [-7.738, -5.425, 6.476], [-3.945, -1.035, 7.612], [-10.119, -5.405, 7.612], [-2.294, 3.178, 7.612], [-8.467, -1.192, 7.612], [-5.43, 1.244, 8.087], [-11.604, -3.126, 8.087], [-6.812, -3.35, 8.087], [-12.986, -7.72, 8.087], [-1.53, -1.082, 9.212], [-7.704, -5.452, 9.212], [-7.708, 1.101, 9.212], [-13.882, -3.268, 9.212], [-4.616, 0.005, 9.183], [-10.79, -4.365, 9.183], [-7.71, -2.17, 9.183], [-13.883, -6.54, 9.183], [-3.015, 1.014, 9.175], [-9.189, -3.355, 9.175], [-6.226, -0.996, 9.175], [-12.399, -5.365, 9.175], [-2.43, 3.291, 10.459], [-8.604, -1.079, 10.459], [-3.884, -1.201, 10.459], [-10.058, -5.57, 10.459], [-5.257, 1.106, 10.608], [-11.431, -3.263, 10.608], [-6.884, -3.141, 10.608], [-13.058, -7.511, 10.608], [-6.15, -1.075, 11.849], [-12.33, -5.445, 11.846], [-3.066, 1.104, 11.852], [-9.238, -3.263, 11.844], [-6.147, -4.356, 11.882], [-12.324, -8.726, 11.884], [-6.154, 2.202, 11.884], [-12.331, -2.167, 11.882], [-7.632, 1.022, 11.888], [-13.811, -3.351, 11.89], [-1.581, -0.987, 11.887], [-7.753, -5.357, 11.89], [-3.954, -0.996, 12.999], [-10.141, -5.356, 12.974], [-2.263, 3.14, 12.994], [-8.42, -1.224, 12.98], [-6.796, -3.334, 13.455], [-12.982, -7.709, 13.464], [-5.402, 1.241, 13.459], [-11.588, -3.125, 13.452], [-1.509, -1.065, 14.629], [-7.686, -5.432, 14.622], [-4.507, -0.123, 14.474], [-10.687, -4.482, 14.446], [-7.676, 1.102, 14.62], [-13.853, -3.264, 14.625], [-7.783, -2.04, 14.451], [-13.959, -6.406, 14.466], [-3.025, 1.066, 14.544], [-9.199, -3.299, 14.51], [-6.173, -1.028, 14.53], [-12.346, -5.399, 14.519], [-14.79, -5.242, 15.589], [-8.632, -0.871, 15.55], [-3.699, -1.303, 15.602], [-9.858, -5.674, 15.533], [-16.257, -6.664, 17.792], [-13.745, -4.904, 17.697], [-11.323, -3.223, 17.728], [-8.886, -1.495, 17.712], [-18.642, -8.4, 17.778], [-17.754, -4.431, 17.771], [-15.346, -2.746, 17.773], [-12.756, -0.957, 17.745], [-10.287, 0.802, 17.743], [-20.216, -6.224, 17.708], [-18.237, -6.457, 19.815], [-15.77, -4.706, 19.8], [-13.297, -2.957, 19.771], [-10.803, -1.198, 19.792], [-8.328, 0.543, 19.785], [-16.674, -8.637, 19.814], [-14.212, -6.874, 19.81], [-11.759, -5.146, 19.792], [-9.27, -3.391, 19.773], [-6.787, -1.645, 19.783], [-16.215, -6.674, 21.874], [-13.746, -4.926, 21.874], [-11.276, -3.178, 21.874], [-8.807, -1.43, 21.874], [-18.685, -8.422, 21.874], [-17.762, -4.489, 21.874], [-15.292, -2.741, 21.874], [-12.823, -0.994, 21.874], [-10.353, 0.754, 21.874], [-20.231, -6.237, 21.874], [-18.223, -6.455, 23.912], [-15.754, -4.708, 23.912], [-13.284, -2.96, 23.912], [-10.815, -1.212, 23.912], [-8.345, 0.536, 23.912], [-16.677, -8.64, 23.912], [-14.208, -6.892, 23.912], [-11.738, -5.145, 23.912], [-9.268, -3.397, 23.912], [-6.799, -1.649, 23.912]]}, "run_times": ["search of a film's placings with PET-MAD (120 atoms): 96 s on 16 vCPUs (AMD EPYC).", "r²SCAN+rVV10 relaxation of a slab, 5 runs (40 to 120 atoms): 42 to 675 s each on 16 vCPUs (AMD EPYC, Intel Xeon).", "r²SCAN+rVV10 levels of a slab (120 atoms): 115 s on 16 vCPUs (Intel Xeon)."]}